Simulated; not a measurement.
{"material": "amorphous Ti₀.₉B₀.₁O₁.₁₉N₀.₅₁ on GaN", "family": "amorphous insulators on GaN and silicon carbide", "design": {"channel": "GaN", "host": "Ti", "guest": "B", "share": 0.1, "nitrogen": 0.3}, "what": "one cell of amorphous Ti₀.₉B₀.₁O₁.₁₉N₀.₅₁", "formula": "Ti36B4N20O48", "method": "Quenched from the melt with the learned potential PET-MAD, which also gave the vibrations, and relaxed with its cell in r²SCAN (our DFT code). The gap with vibrations is from one snapshot, so its difference from the gap at rest is noisy. A gap is at Γ. It passes over one filled level for every 20 anions, and up to as many empty ones that are spread over fewer than ten atoms. The number of empty levels that are passed over is 0 in r²SCAN, 0 in HSE06, and in dielectric-dependent PBE0 0 at rest and 2 in the snapshot. So those four gaps may not all end on the same level. With no empty level passed over in each, and the same filled ones, the gaps would be 2.58, 3.58, 3.75 and 3.26 eV. Our DFT code is version 0.2.0, and VASP is version 6.6.1, in our patched build r10. PET-MAD gives forces in two ways, as the gradient of its energy and by a quicker direct prediction, which needn't agree with it. This cell was quenched with the gradient, and the glasses in the method's own check against measurements with the direct forces. The optical permittivity is from r²SCAN in VASP.", "check_against_measurements": {"summary": "Barriers for holes were compared with 18 photoemission values from three groups, mostly of simple oxides on GaN. A change of insulator within one group's values was 0.63 eV off, against 1.03 eV for predicting no change, but among the metal oxides alone it was hardly better than predicting no change. Barriers for electrons failed the same check (1.6 eV off, no better than no change), and oxynitrides, the interface's own dipole and the other properties are unchecked.", "properties": {"barrier for holes": {"bar": "missed, with an error in a change of 0.63 eV, where 0.5 was allowed and predicting no change gives 1.03", "least_change_taken_as_resolved": "0.65 eV"}}, "failed": {"barrier for electrons": "an error in a change of 1.63 eV, against a bar of 0.50 and 1.60 for predicting no change"}}, "known_limit": "Against 12 measured cases on GaN and SiC, ten of this method's conduction edges were within about 0.8 eV, as often high as low. MgO's was about 3 eV too low, and that of an oxide of Al and Ti 1.5 eV too high. So a change in the barrier for electrons between insulators was no better than predicting none.", "caveats": ["By our own rule, a cell is partly crystallised if its cations' strongest Bragg peak is over half a perfect crystal's. Glassy ones have 0.15 to 0.4 of it, and some lie between.", "The hybrid's gaps of these glasses can miss those of real films by about 2 eV either way. Silica's is 9.9 eV against a measured 8.9 (Afanas'ev and Stesmans, 2000), and MgO's barriers on GaN are 2.3 eV for holes and 0.1 for electrons, against a measured 1.2 and 2.8 (Supardan and colleagues, 2019)."], "quench_ps": 14.7, "partly_crystallised": false, "density_g_cm3": 3.329, "optical_permittivity_zz": 5.53, "gap_ev": {"r2scan": 2.581, "hse06": 3.578, "dielectric_dependent_pbe0": 3.748, "dielectric_dependent_pbe0_with_vibrations": 3.508}, "cations": {"B": {"anions_around": 2.75, "median_bond_angstrom": 1.389}, "Ti": {"anions_around": 5.111, "median_bond_angstrom": 1.946}}, "largest_force_left_ev_angstrom": 0.061, "structure_from_learned_potential": {"lattice_angstrom": [[11.229, 0.0, 0.0], [0.0, 11.229, 0.0], [0.0, 0.0, 11.229]], "sites_fractional": [["Ti", 0.8202, 0.7599, 0.4157], ["O", 0.0265, 0.7921, 0.0441], ["O", 0.5877, 0.7904, 0.0352], ["Ti", 0.1713, 0.3308, 0.3833], ["Ti", 0.4601, 0.0526, 0.406], ["O", 0.7799, 0.2206, 0.5634], ["N", 0.5366, 0.2748, 0.9112], ["Ti", 0.0042, 0.0696, 0.3416], ["O", 0.1256, 0.9612, 0.3465], ["O", 0.2589, 0.8343, 0.1504], ["N", 0.5157, 0.1302, 0.2672], ["O", 0.274, 0.7693, 0.4759], ["O", 0.8325, 0.8733, 0.5308], ["N", 0.4836, 0.9893, 0.0885], ["Ti", 0.2299, 0.8437, 0.3289], ["B", 0.0484, 0.0965, 0.0625], ["Ti", 0.5289, 0.6604, 0.3575], ["O", 0.432, 0.4982, 0.9047], ["Ti", 0.4211, 0.3472, 0.0122], ["Ti", 0.3332, 0.6466, 0.5465], ["O", 0.701, 0.1344, 0.0771], ["Ti", 0.1759, 0.0445, 0.8377], ["Ti", 0.965, 0.9143, 0.6361], ["Ti", 0.1387, 0.7041, 0.1241], ["O", 0.2508, 0.5809, 0.0535], ["O", 0.1354, 0.6398, 0.8597], ["O", 0.7866, 0.2334, 0.8255], ["Ti", 0.8236, 0.3112, 0.6908], ["N", 0.6255, 0.8134, 0.7049], ["O", 0.3545, 0.3291, 0.4201], ["N", 0.1289, 0.7074, 0.2896], ["N", 0.0791, 0.4579, 0.4245], ["Ti", 0.166, 0.4452, 0.0911], ["Ti", 0.6086, 0.6479, 0.6641], ["N", 0.6091, 0.0168, 0.8848], ["Ti", 0.4211, 0.8268, 0.1036], ["N", 0.6998, 0.4364, 0.6877], ["N", 0.9732, 0.068, 0.5189], ["N", 0.5032, 0.7132, 0.5285], ["Ti", 0.7167, 0.9277, 0.7945], ["B", 0.8001, 0.9535, 0.2771], ["N", 0.1058, 0.1267, 0.964], ["B", 0.4628, 0.1002, 0.1545], ["Ti", 0.0816, 0.4441, 0.604], ["Ti", 0.8032, 0.0667, 0.5213], ["Ti", 0.3514, 0.8553, 0.8023], ["O", 0.4034, 0.9172, 0.6576], ["Ti", 0.4048, 0.4313, 0.3116], ["N", 0.8141, 0.0671, 0.3406], ["N", 0.0439, 0.5483, 0.1462], ["Ti", 0.1295, 0.3129, 0.8509], ["Ti", 0.5337, 0.8722, 0.5816], ["Ti", 0.2965, 0.6089, 0.8824], ["O", 0.8712, 0.612, 0.9543], ["Ti", 0.5356, 0.4187, 0.7543], ["O", 0.35, 0.0181, 0.8726], ["O", 0.0345, 0.3888, 0.9843], ["O", 0.4731, 0.5345, 0.6618], ["O", 0.2577, 0.3445, 0.9784], ["O", 0.3154, 0.6952, 0.7265], ["N", 0.3877, 0.741, 0.9456], ["O", 0.6734, 0.7299, 0.357], ["O", 0.3664, 0.5677, 0.4], ["O", 0.5671, 0.5031, 0.3231], ["N", 0.2172, 0.1806, 0.7418], ["O", 0.6072, 0.5589, 0.0836], ["N", 0.1931, 0.8719, 0.8036], ["O", 0.994, 0.068, 0.1571], ["O", 0.9018, 0.4687, 0.6199], ["O", 0.3588, 0.1176, 0.5188], ["Ti", 0.1313, 0.7339, 0.7217], ["N", 0.9992, 0.2927, 0.7253], ["O", 0.92, 0.6405, 0.419], ["Ti", 0.0683, 0.1713, 0.6397], ["Ti", 0.4752, 0.0948, 0.9382], ["O", 0.4038, 0.1798, 0.0798], ["O", 0.0747, 0.2113, 0.3281], ["O", 0.2414, 0.4025, 0.2352], ["O", 0.0403, 0.0298, 0.7369], ["O", 0.7057, 0.9478, 0.2024], ["O", 0.829, 0.5223, 0.2086], ["O", 0.7529, 0.6225, 0.5836], ["O", 0.1621, 0.5912, 0.6053], ["O", 0.467, 0.3907, 0.1567], ["O", 0.8035, 0.0139, 0.6893], ["O", 0.0803, 0.8263, 0.5838], ["Ti", 0.9031, 0.4868, 0.0492], ["Ti", 0.9184, 0.7658, 0.9272], ["O", 0.8769, 0.862, 0.2961], ["N", 0.7643, 0.3839, 0.0392], ["O", 0.6247, 0.6093, 0.8288], ["N", 0.1641, 0.2932, 0.5511], ["Ti", 0.3197, 0.2414, 0.6079], ["O", 0.5964, 0.0018, 0.4898], ["Ti", 0.7024, 0.2547, 0.9595], ["Ti", 0.6894, 0.4507, 0.185], ["Ti", 0.6867, 0.1485, 0.2421], ["B", 0.7868, 0.5132, 0.627], ["N", 0.7918, 0.8762, 0.939], ["O", 0.9626, 0.7886, 0.7671], ["O", 0.1885, 0.4276, 0.762], ["O", 0.7046, 0.3014, 0.2659], ["Ti", 0.6635, 0.9378, 0.0384], ["O", 0.3814, 0.9316, 0.3469], ["O", 0.458, 0.729, 0.228], ["Ti", 0.5494, 0.6398, 0.965], ["Ti", 0.0258, 0.5761, 0.3177], ["O", 0.4532, 0.3038, 0.6791]]}, "structure_after_r2scan": {"lattice_angstrom": [[11.063, -0.303, -0.05], [-0.303, 11.385, 0.04], [-0.05, 0.04, 11.156]], "sites_fractional": [["Ti", 0.8284, 0.7738, 0.4047], ["O", 0.027, 0.7908, 0.0382], ["O", 0.5877, 0.7874, 0.0424], ["Ti", 0.1654, 0.3327, 0.3742], ["Ti", 0.4607, 0.0487, 0.4116], ["O", 0.7831, 0.2204, 0.5678], ["N", 0.5364, 0.2716, 0.9101], ["Ti", 0.01, 0.0591, 0.3411], ["O", 0.1349, 0.9603, 0.3446], ["O", 0.2593, 0.8248, 0.1522], ["N", 0.5177, 0.1215, 0.2695], ["O", 0.2625, 0.7539, 0.4694], ["O", 0.825, 0.8719, 0.5307], ["N", 0.4819, 0.9815, 0.0869], ["Ti", 0.2239, 0.8353, 0.3256], ["B", 0.0525, 0.097, 0.0546], ["Ti", 0.5291, 0.6642, 0.3584], ["O", 0.4435, 0.487, 0.9188], ["Ti", 0.4257, 0.3392, 0.0212], ["Ti", 0.328, 0.6413, 0.5444], ["O", 0.6968, 0.1432, 0.083], ["Ti", 0.1819, 0.0503, 0.8287], ["Ti", 0.963, 0.9197, 0.6294], ["Ti", 0.1342, 0.7002, 0.1173], ["O", 0.2501, 0.5787, 0.0428], ["O", 0.1257, 0.642, 0.8553], ["O", 0.8005, 0.2268, 0.8378], ["Ti", 0.8252, 0.308, 0.7003], ["N", 0.6192, 0.8188, 0.7107], ["O", 0.3574, 0.3248, 0.4218], ["N", 0.1074, 0.7082, 0.2815], ["N", 0.054, 0.4482, 0.4052], ["Ti", 0.1685, 0.4445, 0.0901], ["Ti", 0.5989, 0.6524, 0.6738], ["N", 0.6156, 0.0187, 0.8869], ["Ti", 0.4221, 0.8171, 0.096], ["N", 0.6975, 0.4219, 0.7126], ["N", 0.976, 0.0674, 0.5139], ["N", 0.4999, 0.714, 0.5286], ["Ti", 0.7194, 0.9323, 0.7969], ["B", 0.8059, 0.9697, 0.2756], ["N", 0.1111, 0.1297, 0.9544], ["B", 0.4652, 0.0892, 0.1551], ["Ti", 0.0605, 0.4449, 0.5778], ["Ti", 0.7975, 0.0719, 0.5208], ["Ti", 0.3562, 0.8541, 0.8003], ["O", 0.4024, 0.9119, 0.6496], ["Ti", 0.4112, 0.4297, 0.3145], ["N", 0.812, 0.0799, 0.3392], ["N", 0.0462, 0.5399, 0.1414], ["Ti", 0.1395, 0.3134, 0.8565], ["Ti", 0.5362, 0.8715, 0.5793], ["Ti", 0.277, 0.5951, 0.8639], ["O", 0.871, 0.6068, 0.9464], ["Ti", 0.5318, 0.4121, 0.7692], ["O", 0.3567, 0.0219, 0.857], ["O", 0.0352, 0.3876, 0.9776], ["O", 0.4692, 0.5353, 0.6789], ["O", 0.2593, 0.3308, 0.9983], ["O", 0.3045, 0.6999, 0.7204], ["N", 0.3907, 0.7379, 0.9377], ["O", 0.6766, 0.7436, 0.354], ["O", 0.3667, 0.5594, 0.4049], ["O", 0.572, 0.5113, 0.329], ["N", 0.218, 0.1928, 0.7374], ["O", 0.6151, 0.5675, 0.0926], ["N", 0.1932, 0.8747, 0.8015], ["O", 0.9966, 0.0674, 0.1487], ["O", 0.8892, 0.4667, 0.6228], ["O", 0.3553, 0.1172, 0.5177], ["Ti", 0.1249, 0.7468, 0.7182], ["N", 0.0063, 0.3031, 0.7215], ["O", 0.9083, 0.6449, 0.4208], ["Ti", 0.0687, 0.1819, 0.6369], ["Ti", 0.4811, 0.0926, 0.9373], ["O", 0.4096, 0.1695, 0.0815], ["O", 0.0853, 0.2044, 0.3184], ["O", 0.2501, 0.4098, 0.2365], ["O", 0.0437, 0.0345, 0.7302], ["O", 0.7177, 0.9437, 0.1964], ["O", 0.8367, 0.5308, 0.2127], ["O", 0.7375, 0.61, 0.6006], ["O", 0.1559, 0.5739, 0.6017], ["O", 0.4843, 0.3822, 0.1654], ["O", 0.8092, 0.0161, 0.6858], ["O", 0.0732, 0.8262, 0.5784], ["Ti", 0.9063, 0.4859, 0.0411], ["Ti", 0.9125, 0.7646, 0.9241], ["O", 0.8959, 0.8932, 0.3013], ["N", 0.7604, 0.388, 0.0445], ["O", 0.6313, 0.6193, 0.8375], ["N", 0.1623, 0.3064, 0.5435], ["Ti", 0.3247, 0.2486, 0.591], ["O", 0.6036, 0.0092, 0.4958], ["Ti", 0.7046, 0.2576, 0.9619], ["Ti", 0.6882, 0.4578, 0.1898], ["Ti", 0.6877, 0.1646, 0.2468], ["B", 0.7739, 0.5051, 0.6434], ["N", 0.7907, 0.8737, 0.9383], ["O", 0.9582, 0.7954, 0.766], ["O", 0.2231, 0.4419, 0.8034], ["O", 0.7029, 0.314, 0.28], ["Ti", 0.6631, 0.9335, 0.0412], ["O", 0.3866, 0.9202, 0.3603], ["O", 0.4516, 0.72, 0.2281], ["Ti", 0.5444, 0.6335, 0.9679], ["Ti", 0.996, 0.5713, 0.308], ["O", 0.4562, 0.3036, 0.674]]}, "run_times": ["r²SCAN and HSE06 on the channel's crystal in our DFT code (4 atoms): 11 s on 16 vCPUs (Intel Xeon).", "melt and quench of the insulator on the channel with PET-MAD, 10 runs (292 atoms): 612 to 6,033 s each on 16 vCPUs (AMD EPYC, Intel Xeon).", "r²SCAN relaxation of the stack in our DFT code, 10 runs (382 atoms): 418 to 1,935 s each on 16 vCPUs (AMD EPYC, Intel Xeon).", "melt, quench and vibrations of the glass with PET-MAD, on its energy's gradient, 6 runs (108 atoms): 3,358 to 4,838 s each on 4 vCPUs (AMD EPYC).", "r²SCAN relaxation of the glass in our DFT code, 6 runs (108 atoms): 186 to 357 s each on 16 vCPUs (AMD EPYC, Intel Xeon).", "levels of the glass in our DFT code, once with HSE06 and twice with dielectric-dependent PBE0, 6 runs (108 atoms): 272 to 725 s each on 16 vCPUs (AMD EPYC, Intel Xeon)."]}